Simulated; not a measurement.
{"material": "amorphous Hf₅₉Zr₄₁ oxynitride with 27% N", "family": "amorphous high-κ oxides", "design": {"base": "Zr", "second": "Hf", "second_percent": 59, "third": null, "third_percent": 0, "fourth": null, "fourth_percent": 0, "nitrogen": 27}, "nominal_atomic_percent": {"Hf": 21.36, "N": 17.22, "O": 46.57, "Zr": 14.84}, "method": "One cell of this glass, which learned potentials quenched from the melt and DFT then relaxed. One cell's values scatter about the glass's. Springs kept the hot anions from pairing. So fast a quench leaves more disorder than a real glass has, and the composition may really crystallise or unmix. VASP then calculated the cells in r²SCAN+rVV10 at one k-point, without spin. A cell counts as relaxed if no force is over 0.15 eV/Å. A learned potential proposes how the ions follow a strain or a field, and directions in which it slides are pinned. That can leave one cell's modulus a fifth too high. The moduli are Voigt's averages, an upper bound. Neighbours are counted within 1.32 times the cation's usual distance to its three nearest anions, and their means are over the cations. The mean bond length averages each kind of bond's median. The formation energy is from the elements' crystals and molecules, whose runs had their own cutoff and k-meshes, with no correction. The electrons' responses are plain r²SCAN's. The spectrum is of independent electrons on a finer mesh, with the empty bands raised by HSE06's shift. Tauc's line is fitted where α is 30,000 to 200,000 per cm, and no gap is given where it ends well below the cells' lowest transitions. The index is at 633 nm, from ε∞ in a finite field, with that spectrum's dispersion.", "check_against_measurements": {"summary": "Against measurements on dense films and bulk glasses of oxides and oxynitrides, this method's mean error, and its root-mean-square error in a change, were: density 1% low and 5% (45 cases); Young's modulus 18% low and 21% (29 cases); index 1% high and 3% (34 cases); dielectric constant κ 3% low and 37% (76 cases); Tauc gap 13% low and 23% (31 cases, and 1 with no value). Over amorphous materials of all sorts, they were 1% high and 2% for 50 bond lengths, and 1% high and 13% for 53 coordination numbers. No formation energy or thermal conductivity was compared.", "properties": {"density": {"bar": "met", "least_change_taken_as_resolved": "12%"}, "Young's modulus": {"bar": "missed, with an error in a change of 21% (23% among films), against a bar of 11% and 64% for predicting no change", "least_change_taken_as_resolved": "26%"}, "refractive index": {"bar": "missed, with an error in a change of 4.1% among films, against a bar of 3.5% and 19% for predicting no change", "least_change_taken_as_resolved": "7%"}, "dielectric constant κ": {"bar": "missed, with an error in a change of 37% (45% among films), against a bar of 15% and 90% for predicting no change", "least_change_taken_as_resolved": "57%"}, "Tauc gap": {"bar": "missed, with an error in a change of 23%, against a bar of 9% and 39% for predicting no change", "least_change_taken_as_resolved": "26%"}, "mean bond length": {"bar": "missed, with an error in a change of 2.7% among films, against a bar of 2% and 22% for predicting no change", "least_change_taken_as_resolved": "4%"}, "mean coordination number": {"bar": "missed, with an error in a change of 13% (15% among films), against a bar of 10% and 69% for predicting no change", "least_change_taken_as_resolved": "17%"}}}, "known_limit": "In the comparison with measurements, five of nine films with much La or Zr had a calculated κ of 1.6 to 1.8 times the measured one, though two of LaLuO₃ had a third too little. So a rise in κ that comes from adding either may not be real.", "atoms_in_the_cell": {"Hf": 22, "N": 18, "O": 49, "Zr": 16}, "density_g_per_cm3": 8.143, "youngs_modulus_gpa": 152.907, "mean_coordination": 6.289, "mean_bond_length_angstrom": 2.138, "formation_energy_ev_per_atom": -3.115, "bulk_modulus_gpa": 117.432, "shear_modulus_gpa": 59.59, "failures": [], "structure_from_the_learned_potential": {"cubic_cell_side_angstrom": 10.955, "positions_angstrom": {"Hf": [[6.412, 7.627, 7.023], [4.157, 5.064, 6.803], [6.029, 1.624, 8.134], [3.462, 9.821, 5.564], [9.636, 6.696, 7.983], [4.664, 10.088, 2.504], [2.918, 2.122, 8.49], [0.122, 0.973, 10.317], [5.167, 7.156, 3.772], [10.553, 8.703, 10.651], [8.331, 5.789, 10.772], [2.032, 6.935, 8.057], [2.004, 6.941, 4.333], [8.259, 0.427, 1.903], [10.916, 3.558, 7.813], [10.5, 6.203, 2.467], [3.435, 10.346, 10.485], [8.486, 2.195, 5.49], [7.024, 3.533, 2.454], [1.011, 1.707, 5.321], [1.774, 4.22, 0.147], [3.379, 7.479, 1.227]], "N": [[3.306, 5.568, 8.651], [1.888, 0.339, 9.274], [4.551, 0.829, 9.332], [8.919, 4.76, 8.934], [3.584, 8.519, 3.96], [9.408, 1.492, 0.64], [10.291, 2.76, 5.973], [6.323, 3.186, 9.556], [9.076, 7.554, 9.772], [5.354, 8.043, 1.879], [10.111, 2.137, 8.98], [10.191, 10.245, 9.387], [8.081, 6.362, 6.664], [4.041, 8.374, 10.324], [4.581, 2.975, 7.322], [10.24, 8.569, 7.234], [10.892, 4.921, 0.909], [4.67, 0.056, 4.34]], "O": [[6.398, 6.275, 10.634], [1.417, 3.407, 9.296], [2.942, 0.735, 6.344], [5.551, 2.684, 3.606], [8.01, 9.564, 0.797], [6.669, 8.54, 8.835], [3.641, 0.965, 1.31], [1.585, 0.028, 3.668], [2.556, 3.594, 1.914], [0.264, 10.875, 6.144], [7.552, 0.458, 9.095], [9.391, 7.346, 4.068], [3.247, 5.682, 0.338], [0.711, 5.554, 3.921], [2.862, 9.529, 1.482], [7.003, 7.887, 4.311], [6.262, 1.159, 6.09], [6.783, 1.679, 1.284], [5.248, 6.51, 5.772], [6.844, 10.196, 3.066], [9.066, 4.649, 3.199], [2.759, 2.324, 4.096], [0.911, 2.326, 0.748], [0.5, 10.37, 0.839], [9.586, 10.019, 3.135], [2.569, 6.321, 6.158], [7.508, 4.036, 5.477], [8.238, 3.892, 0.736], [5.805, 5.688, 8.075], [7.778, 9.183, 6.552], [0.722, 8.544, 4.559], [8.344, 6.616, 1.675], [10.268, 8.132, 1.652], [3.572, 6.053, 3.074], [1.131, 8.142, 9.525], [0.236, 2.262, 3.355], [0.414, 5.698, 7.808], [3.635, 3.2, 10.262], [2.42, 8.85, 7.184], [7.88, 2.495, 7.492], [5.226, 9.243, 6.338], [8.385, 2.111, 3.257], [4.024, 4.168, 5.035], [1.716, 2.853, 6.899], [8.596, 0.159, 5.305], [6.297, 5.343, 3.353], [5.326, 3.876, 1.249], [1.525, 7.406, 2.204], [5.374, 10.417, 0.512]], "Zr": [[7.986, 5.853, 4.558], [4.859, 4.954, 9.971], [0.854, 9.403, 2.593], [8.233, 8.444, 2.552], [9.888, 9.379, 5.392], [10.094, 3.123, 1.879], [6.597, 10.354, 5.137], [6.012, 8.523, 10.819], [8.416, 9.672, 8.532], [4.428, 2.043, 5.339], [1.981, 1.597, 2.371], [0.842, 9.966, 7.914], [5.144, 1.939, 0.129], [8.398, 2.491, 9.94], [7.383, 4.469, 7.588], [4.093, 4.075, 3.024]]}}, "structure_relaxed_by_dft": {"cubic_cell_side_angstrom": 10.941, "positions_angstrom": {"Hf": [[6.383, 7.641, 7.01], [4.135, 5.044, 6.795], [5.996, 1.622, 8.111], [3.394, 9.836, 5.507], [9.641, 6.706, 7.967], [4.654, 10.11, 2.478], [2.899, 2.11, 8.466], [0.166, 1.041, 10.279], [5.166, 7.15, 3.77], [10.531, 8.718, 10.657], [8.38, 5.765, 10.765], [2.044, 6.915, 8.082], [1.999, 6.92, 4.333], [8.277, 0.434, 1.903], [10.856, 3.546, 7.828], [10.487, 6.223, 2.458], [3.451, 10.234, 10.392], [8.456, 2.185, 5.487], [7.021, 3.546, 2.444], [1.028, 1.731, 5.335], [1.787, 4.208, 0.132], [3.396, 7.452, 1.236]], "N": [[3.261, 5.48, 8.669], [1.905, 0.312, 9.24], [4.524, 0.829, 9.313], [8.934, 4.741, 8.896], [3.559, 8.525, 3.897], [9.428, 1.501, 0.645], [10.265, 2.732, 5.996], [6.294, 3.189, 9.548], [9.084, 7.547, 9.766], [5.385, 8.018, 1.866], [10.027, 2.082, 8.932], [10.194, 10.25, 9.391], [8.056, 6.369, 6.671], [4.072, 8.274, 10.276], [4.569, 2.969, 7.297], [10.197, 8.578, 7.218], [10.865, 4.935, 0.885], [4.654, 0.064, 4.335]], "O": [[6.438, 6.229, 10.625], [1.336, 3.232, 9.342], [2.928, 0.775, 6.34], [5.569, 2.68, 3.589], [8.02, 9.552, 0.773], [6.675, 8.521, 8.823], [3.714, 0.982, 1.462], [1.658, 0.006, 3.692], [2.514, 3.608, 1.927], [0.286, 10.854, 6.122], [7.514, 0.48, 9.117], [9.366, 7.361, 4.062], [3.272, 5.652, 0.369], [0.686, 5.554, 3.938], [2.873, 9.501, 1.401], [6.977, 7.941, 4.332], [6.263, 1.148, 6.079], [6.801, 1.674, 1.237], [5.254, 6.487, 5.751], [6.797, 10.209, 3.028], [9.061, 4.67, 3.197], [2.753, 2.348, 4.094], [0.903, 2.349, 0.781], [0.528, 10.43, 0.876], [9.551, 10.019, 3.124], [2.568, 6.319, 6.169], [7.513, 4.04, 5.459], [8.236, 3.887, 0.75], [5.762, 5.685, 8.065], [7.741, 9.206, 6.575], [0.734, 8.533, 4.546], [8.367, 6.629, 1.66], [10.271, 8.153, 1.669], [3.566, 6.047, 3.092], [1.131, 8.134, 9.537], [0.233, 2.237, 3.379], [0.427, 5.691, 7.839], [3.602, 3.167, 10.27], [2.418, 8.839, 7.182], [7.841, 2.501, 7.479], [5.164, 9.21, 6.293], [8.391, 2.13, 3.236], [4.065, 4.169, 5.011], [1.699, 2.9, 6.902], [8.571, 0.157, 5.272], [6.3, 5.359, 3.335], [5.316, 3.862, 1.244], [1.528, 7.379, 2.199], [5.341, 10.39, 0.441]], "Zr": [[7.976, 5.858, 4.57], [4.877, 4.925, 9.979], [0.909, 9.394, 2.573], [8.206, 8.445, 2.545], [9.875, 9.384, 5.357], [10.086, 3.132, 1.898], [6.564, 10.325, 5.117], [6.044, 8.47, 10.817], [8.392, 9.694, 8.536], [4.438, 2.05, 5.31], [1.965, 1.594, 2.375], [0.836, 9.951, 7.904], [5.117, 1.895, 0.145], [8.354, 2.45, 9.946], [7.363, 4.473, 7.583], [4.084, 4.067, 3.001]]}}, "run_times": ["melt and quench on the learned potential PET-MAD-S 1.6 (with VASP's single points, to correct its pressure), 6 runs (97 to 105 atoms): 3,573 to 10,394 s each on 4 vCPUs (AMD EPYC, Intel Xeon).", "r²SCAN+rVV10 relaxation in VASP, 6 runs (97 to 105 atoms): 445 to 2,158 s each on 16 vCPUs (AMD EPYC).", "r²SCAN response to a field in VASP, 4 runs (97 to 105 atoms): 1,060 to 1,370 s each on 16 vCPUs (AMD EPYC, Intel Xeon).", "r²SCAN+rVV10 force constants in VASP, 4 runs (97 to 105 atoms): 473 to 813 s each on 16 vCPUs (AMD EPYC, Intel Xeon).", "r²SCAN+rVV10 elastic constants in VASP, 6 runs (97 to 105 atoms): 803 to 1,393 s each on 16 vCPUs (AMD EPYC, Intel Xeon).", "HSE06 levels in VASP, 4 runs (97 to 105 atoms): 221 to 474 s each on 16 vCPUs (AMD EPYC, Intel Xeon).", "r²SCAN optical spectrum in VASP, 4 runs (97 to 105 atoms): 551 to 1,331 s each on 16 vCPUs (AMD EPYC, Intel Xeon)."]}